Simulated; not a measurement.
{"material": "amorphous Hf₀.₆Sc₀.₄O₁.₃₁N₀.₃₃ on GaN", "family": "amorphous insulators on GaN and silicon carbide", "design": {"channel": "GaN", "host": "Hf", "guest": "Sc", "share": 0.4, "nitrogen": 0.2}, "what": "one periodic stack of partly crystallised Hf₀.₆Sc₀.₄O₁.₃₁N₀.₃₃ and GaN(0001), with two interfaces", "formula": "Ga120Hf25Sc17H18N135O62", "method": "Quenched from the melt with the learned potential PET-MAD, and partly relaxed in r²SCAN with the channel's inner planes held. The barriers use this stack's line-up, HSE06 edges for the channel, and dielectric-dependent PBE0 edges for the vibrating glass. The channel is two mirrored halves, whose backs are capped with hydrogen and face each other across a gap.", "check_against_measurements": {"summary": "Barriers for holes were compared with 18 photoemission values from three groups, mostly of simple oxides on GaN. A change of insulator within one group's values was 0.63 eV off, against 1.03 eV for predicting no change, but among the metal oxides alone it was hardly better than predicting no change. Barriers for electrons failed the same check (1.6 eV off, no better than no change), and oxynitrides, the interface's own dipole and the other properties are unchecked.", "properties": {"barrier for holes": {"bar": "missed, with an error in a change of 0.63 eV, where 0.5 was allowed and predicting no change gives 1.03", "least_change_taken_as_resolved": "0.65 eV"}}, "failed": {"barrier for electrons": "an error in a change of 1.63 eV, against a bar of 0.50 and 1.60 for predicting no change"}}, "known_limit": "Against 12 measured cases on GaN and SiC, ten of this method's conduction edges were within about 0.8 eV, as often high as low. MgO's was about 3 eV too low, and that of an oxide of Al and Ti 1.5 eV too high. So a change in the barrier for electrons between insulators was no better than predicting none.", "caveats": ["By our own rule, a cell is partly crystallised if its cations' strongest Bragg peak is over half a perfect crystal's. Glassy ones have 0.15 to 0.4 of it, and some lie between.", "The hybrid's gaps of these glasses can miss those of real films by about 2 eV either way. Silica's is 9.9 eV against a measured 8.9 (Afanas'ev and Stesmans, 2000), and MgO's barriers on GaN are 2.3 eV for holes and 0.1 for electrons, against a measured 1.2 and 2.8 (Supardan and colleagues, 2019)."], "against_photoemission": "This very pair wasn't compared. In the check's HfO₂ on GaN, the barrier for holes is 0.31 eV above the median of 2 series of measurements (whose values span 1.3 eV). Nitrogen moves the valence edge, and this design may miss by another amount.", "quench_ps": 13.8, "partly_crystallised": true, "strongest_bragg_peak_of_the_cations": 0.51, "barriers_ev": {"electrons": 1.266, "holes": 0.162}, "r2scan_gap_at_one_k_point_ev": 2.353, "largest_force_left_ev_angstrom": 0.044, "structure_from_learned_potential": {"lattice_angstrom": [[9.567, 5.524, 0.0], [-9.567, 5.524, 0.0], [0.0, 0.0, 44.414]], "sites_fractional": [["Ga", 0.9991, 0.4968, 0.6314], ["Ga", 0.1684, 0.8341, 0.6294], ["Ga", 0.9999, 0.9998, 0.6302], ["Ga", 0.1681, 0.3338, 0.6322], ["Ga", 0.3336, 0.663, 0.6296], ["Ga", 0.3344, 0.1681, 0.6327], ["Ga", 0.503, 0.4991, 0.6345], ["Ga", 0.6692, 0.8336, 0.63], ["Ga", 0.4994, 0.0004, 0.6303], ["Ga", 0.6624, 0.3311, 0.6334], ["Ga", 0.8317, 0.6688, 0.6291], ["Ga", 0.8368, 0.1691, 0.633], ["N", 0.1658, 0.6643, 0.6171], ["N", 0.3338, 0.0019, 0.6172], ["N", 0.169, 0.1686, 0.6172], ["N", 0.3361, 0.4968, 0.6174], ["N", 0.5005, 0.8339, 0.6169], ["N", 0.4997, 0.3333, 0.6178], ["N", 0.6642, 0.6645, 0.6166], ["N", 0.8336, 0.0028, 0.6172], ["N", 0.6683, 0.1675, 0.6181], ["N", 0.8311, 0.4978, 0.6184], ["N", 0.0011, 0.8332, 0.6161], ["N", 0.0021, 0.3338, 0.6176], ["Ga", 0.1664, 0.6659, 0.5729], ["Ga", 0.3336, 0.001, 0.573], ["Ga", 0.1678, 0.1675, 0.5734], ["Ga", 0.334, 0.4985, 0.5735], ["Ga", 0.5002, 0.8335, 0.5729], ["Ga", 0.5, 0.3336, 0.5738], ["Ga", 0.6651, 0.6655, 0.5729], ["Ga", 0.8335, 0.001, 0.5732], ["Ga", 0.6674, 0.1673, 0.5737], ["Ga", 0.8326, 0.4989, 0.5736], ["Ga", 0.0001, 0.8336, 0.5724], ["Ga", 0.0005, 0.333, 0.5734], ["N", 0.0, 0.5, 0.5588], ["N", 0.1667, 0.8333, 0.5588], ["N", 0.0, 0.0, 0.5588], ["N", 0.1667, 0.3333, 0.5588], ["N", 0.3333, 0.6667, 0.5588], ["N", 0.3333, 0.1667, 0.5588], ["N", 0.5, 0.5, 0.5588], ["N", 0.6667, 0.8333, 0.5588], ["N", 0.5, 0.0, 0.5588], ["N", 0.6667, 0.3333, 0.5588], ["N", 0.8333, 0.6667, 0.5588], ["N", 0.8333, 0.1667, 0.5588], ["Ga", 0.0, 0.5, 0.5148], ["Ga", 0.1667, 0.8333, 0.5148], ["Ga", 0.0, 0.0, 0.5148], ["Ga", 0.1667, 0.3333, 0.5148], ["Ga", 0.3333, 0.6667, 0.5148], ["Ga", 0.3333, 0.1667, 0.5148], ["Ga", 0.5, 0.5, 0.5148], ["Ga", 0.6667, 0.8333, 0.5148], ["Ga", 0.5, 0.0, 0.5148], ["Ga", 0.6667, 0.3333, 0.5148], ["Ga", 0.8333, 0.6667, 0.5148], ["Ga", 0.8333, 0.1667, 0.5148], ["N", 0.1667, 0.6667, 0.5004], ["N", 0.3333, 1.0, 0.5004], ["N", 0.1667, 0.1667, 0.5004], ["N", 0.3333, 0.5, 0.5004], ["N", 0.5, 0.8333, 0.5004], ["N", 0.5, 0.3333, 0.5004], ["N", 0.6667, 0.6667, 0.5004], ["N", 0.8333, 1.0, 0.5004], ["N", 0.6667, 0.1667, 0.5004], ["N", 0.8333, 0.5, 0.5004], ["N", 0.0, 0.8333, 0.5004], ["N", 1.0, 0.3333, 0.5004], ["Ga", 0.1667, 0.6667, 0.4563], ["Ga", 0.3333, 1.0, 0.4563], ["Ga", 0.1667, 0.1667, 0.4563], ["Ga", 0.3333, 0.5, 0.4563], ["Ga", 0.5, 0.8333, 0.4563], ["Ga", 0.5, 0.3333, 0.4563], ["Ga", 0.6667, 0.6667, 0.4563], ["Ga", 0.8333, 1.0, 0.4563], ["Ga", 0.6667, 0.1667, 0.4563], ["Ga", 0.8333, 0.5, 0.4563], ["Ga", 0.0, 0.8333, 0.4563], ["Ga", 1.0, 0.3333, 0.4563], ["N", 0.0, 0.5, 0.4419], ["N", 0.1667, 0.8333, 0.4419], ["N", 0.0, 0.0, 0.4419], ["N", 0.1667, 0.3333, 0.4419], ["N", 0.3333, 0.6667, 0.4419], ["N", 0.3333, 0.1667, 0.4419], ["N", 0.5, 0.5, 0.4419], ["N", 0.6667, 0.8333, 0.4419], ["N", 0.5, 0.0, 0.4419], ["N", 0.6667, 0.3333, 0.4419], ["N", 0.8333, 0.6667, 0.4419], ["N", 0.8333, 0.1667, 0.4419], ["Ga", 0.0, 0.5, 0.3978], ["Ga", 0.1667, 0.8333, 0.3978], ["Ga", 0.0, 0.0, 0.3978], ["Ga", 0.1667, 0.3333, 0.3978], ["Ga", 0.3333, 0.6667, 0.3978], ["Ga", 0.3333, 0.1667, 0.3978], ["Ga", 0.5, 0.5, 0.3978], ["Ga", 0.6667, 0.8333, 0.3978], ["Ga", 0.5, 0.0, 0.3978], ["Ga", 0.6667, 0.3333, 0.3978], ["Ga", 0.8333, 0.6667, 0.3978], ["Ga", 0.8333, 0.1667, 0.3978], ["N", 0.1667, 0.6667, 0.3834], ["N", 0.3333, 1.0, 0.3834], ["N", 0.1667, 0.1667, 0.3834], ["N", 0.3333, 0.5, 0.3834], ["N", 0.5, 0.8333, 0.3834], ["N", 0.5, 0.3333, 0.3834], ["N", 0.6667, 0.6667, 0.3834], ["N", 0.8333, 1.0, 0.3834], ["N", 0.6667, 0.1667, 0.3834], ["N", 0.8333, 0.5, 0.3834], ["N", 0.0, 0.8333, 0.3834], ["N", 1.0, 0.3333, 0.3834], ["H", 0.3333, 1.0, 0.3604], ["H", 0.1667, 0.1667, 0.3604], ["H", 0.3333, 0.5, 0.3604], ["H", 0.5, 0.8333, 0.3604], ["H", 0.6667, 0.6667, 0.3604], ["H", 0.6667, 0.1667, 0.3604], ["H", 0.8333, 0.5, 0.3604], ["H", 0.0, 0.8333, 0.3604], ["H", 1.0, 0.3333, 0.3604], ["Ga", 0.0006, 0.5012, 0.0013], ["Ga", 0.1668, 0.8323, 0.9997], ["Ga", 0.9984, 0.9988, 0.999], ["Ga", 0.1646, 0.3324, 0.0011], ["Ga", 0.3354, 0.6687, 0.0008], ["Ga", 0.3328, 0.1685, 0.9985], ["Ga", 0.4993, 0.501, 0.0011], ["Ga", 0.6704, 0.8376, 0.9977], ["Ga", 0.504, 0.0048, 0.0001], ["Ga", 0.6657, 0.3326, 0.0008], ["Ga", 0.8387, 0.6691, 0.9999], ["Ga", 0.8316, 0.1659, 0.9992], ["N", 0.1685, 0.6669, 0.0149], ["N", 0.3348, 0.002, 0.0138], ["N", 0.1649, 0.1652, 0.0141], ["N", 0.333, 0.5007, 0.0145], ["N", 0.5044, 0.8371, 0.0137], ["N", 0.4985, 0.3343, 0.0147], ["N", 0.6692, 0.6691, 0.0128], ["N", 0.8339, 0.9999, 0.0139], ["N", 0.6671, 0.1683, 0.0149], ["N", 0.8326, 0.5006, 0.0144], ["N", 0.0013, 0.834, 0.0145], ["N", 0.999, 0.3332, 0.0147], ["Ga", 0.1671, 0.6671, 0.0587], ["Ga", 0.3338, 0.0006, 0.058], ["Ga", 0.1663, 0.1659, 0.0582], ["Ga", 0.3333, 0.5002, 0.0587], ["Ga", 0.5014, 0.8345, 0.0581], ["Ga", 0.4995, 0.3329, 0.0585], ["Ga", 0.6675, 0.6676, 0.0579], ["Ga", 0.8335, 0.9998, 0.0579], ["Ga", 0.667, 0.1667, 0.0586], ["Ga", 0.8333, 0.5001, 0.0586], ["Ga", 0.0003, 0.8337, 0.0584], ["Ga", 0.9997, 0.333, 0.0585], ["N", 0.0, 0.5, 0.0729], ["N", 0.1667, 0.8333, 0.0729], ["N", 0.0, 0.0, 0.0729], ["N", 0.1667, 0.3333, 0.0729], ["N", 0.3333, 0.6667, 0.0729], ["N", 0.3333, 0.1667, 0.0729], ["N", 0.5, 0.5, 0.0729], ["N", 0.6667, 0.8333, 0.0729], ["N", 0.5, 0.0, 0.0729], ["N", 0.6667, 0.3333, 0.0729], ["N", 0.8333, 0.6667, 0.0729], ["N", 0.8333, 0.1667, 0.0729], ["Ga", 0.0, 0.5, 0.117], ["Ga", 0.1667, 0.8333, 0.117], ["Ga", 0.0, 0.0, 0.117], ["Ga", 0.1667, 0.3333, 0.117], ["Ga", 0.3333, 0.6667, 0.117], ["Ga", 0.3333, 0.1667, 0.117], ["Ga", 0.5, 0.5, 0.117], ["Ga", 0.6667, 0.8333, 0.117], ["Ga", 0.5, 0.0, 0.117], ["Ga", 0.6667, 0.3333, 0.117], ["Ga", 0.8333, 0.6667, 0.117], ["Ga", 0.8333, 0.1667, 0.117], ["N", 0.1667, 0.6667, 0.1314], ["N", 0.3333, 1.0, 0.1314], ["N", 0.1667, 0.1667, 0.1314], ["N", 0.3333, 0.5, 0.1314], ["N", 0.5, 0.8333, 0.1314], ["N", 0.5, 0.3333, 0.1314], ["N", 0.6667, 0.6667, 0.1314], ["N", 0.8333, 1.0, 0.1314], ["N", 0.6667, 0.1667, 0.1314], ["N", 0.8333, 0.5, 0.1314], ["N", 0.0, 0.8333, 0.1314], ["N", 1.0, 0.3333, 0.1314], ["Ga", 0.1667, 0.6667, 0.1754], ["Ga", 0.3333, 1.0, 0.1754], ["Ga", 0.1667, 0.1667, 0.1754], ["Ga", 0.3333, 0.5, 0.1754], ["Ga", 0.5, 0.8333, 0.1754], ["Ga", 0.5, 0.3333, 0.1754], ["Ga", 0.6667, 0.6667, 0.1754], ["Ga", 0.8333, 1.0, 0.1754], ["Ga", 0.6667, 0.1667, 0.1754], ["Ga", 0.8333, 0.5, 0.1754], ["Ga", 0.0, 0.8333, 0.1754], ["Ga", 1.0, 0.3333, 0.1754], ["N", 0.0, 0.5, 0.1898], ["N", 0.1667, 0.8333, 0.1898], ["N", 0.0, 0.0, 0.1898], ["N", 0.1667, 0.3333, 0.1898], ["N", 0.3333, 0.6667, 0.1898], ["N", 0.3333, 0.1667, 0.1898], ["N", 0.5, 0.5, 0.1898], ["N", 0.6667, 0.8333, 0.1898], ["N", 0.5, 0.0, 0.1898], ["N", 0.6667, 0.3333, 0.1898], ["N", 0.8333, 0.6667, 0.1898], ["N", 0.8333, 0.1667, 0.1898], ["Ga", 0.0, 0.5, 0.2339], ["Ga", 0.1667, 0.8333, 0.2339], ["Ga", 0.0, 0.0, 0.2339], ["Ga", 0.1667, 0.3333, 0.2339], ["Ga", 0.3333, 0.6667, 0.2339], ["Ga", 0.3333, 0.1667, 0.2339], ["Ga", 0.5, 0.5, 0.2339], ["Ga", 0.6667, 0.8333, 0.2339], ["Ga", 0.5, 0.0, 0.2339], ["Ga", 0.6667, 0.3333, 0.2339], ["Ga", 0.8333, 0.6667, 0.2339], ["Ga", 0.8333, 0.1667, 0.2339], ["N", 0.1667, 0.6667, 0.2483], ["N", 0.3333, 1.0, 0.2483], ["N", 0.1667, 0.1667, 0.2483], ["N", 0.3333, 0.5, 0.2483], ["N", 0.5, 0.8333, 0.2483], ["N", 0.5, 0.3333, 0.2483], ["N", 0.6667, 0.6667, 0.2483], ["N", 0.8333, 1.0, 0.2483], ["N", 0.6667, 0.1667, 0.2483], ["N", 0.8333, 0.5, 0.2483], ["N", 0.0, 0.8333, 0.2483], ["N", 1.0, 0.3333, 0.2483], ["H", 0.3333, 1.0, 0.2713], ["H", 0.1667, 0.1667, 0.2713], ["H", 0.3333, 0.5, 0.2713], ["H", 0.5, 0.8333, 0.2713], ["H", 0.6667, 0.6667, 0.2713], ["H", 0.6667, 0.1667, 0.2713], ["H", 0.8333, 0.5, 0.2713], ["H", 0.0, 0.8333, 0.2713], ["H", 1.0, 0.3333, 0.2713], ["O", 0.164, 0.3391, 0.9585], ["Hf", 0.3406, 0.8407, 0.9366], ["O", 0.5448, 0.5519, 0.7916], ["O", 0.7082, 0.5265, 0.7202], ["N", 0.5164, 0.4974, 0.6777], ["O", 0.8071, 0.9571, 0.9016], ["Sc", 0.3206, 0.8274, 0.8101], ["O", 0.6777, 0.8399, 0.9548], ["O", 0.8795, 0.2082, 0.8989], ["O", 0.0715, 0.8322, 0.8399], ["O", 0.4808, 0.1387, 0.7236], ["O", 0.333, 0.9988, 0.909], ["Sc", 0.2, 0.8695, 0.8749], ["Hf", 0.0008, 0.6382, 0.9281], ["Sc", 0.161, 0.992, 0.9362], ["N", 0.3262, 0.1791, 0.9558], ["O", 0.1947, 0.2107, 0.9017], ["O", 0.0192, 0.4659, 0.9029], ["Hf", 0.8401, 0.3473, 0.8747], ["Hf", 0.0153, 0.8639, 0.7527], ["O", 0.1916, 0.7158, 0.9054], ["Hf", 0.8169, 0.4644, 0.7498], ["N", 0.5162, 0.9843, 0.8397], ["Sc", 0.8961, 0.0861, 0.8638], ["O", 0.0225, 0.0362, 0.7773], ["O", 0.4979, 0.3524, 0.9078], ["Hf", 0.3522, 0.5089, 0.7003], ["Hf", 0.1733, 0.6362, 0.7531], ["Hf", 0.9926, 0.3424, 0.7071], ["O", 0.6643, 0.9893, 0.7234], ["Sc", 0.5002, 0.8244, 0.6915], ["O", 0.0791, 0.1322, 0.8411], ["Hf", 0.9453, 0.636, 0.8202], ["O", 0.4643, 0.3924, 0.8437], ["O", 0.5788, 0.34, 0.7601], ["O", 0.2354, 0.431, 0.8478], ["O", 0.6733, 0.3557, 0.8546], ["O", 0.896, 0.7698, 0.7927], ["O", 0.7438, 0.6096, 0.8363], ["Sc", 0.6615, 0.1525, 0.6969], ["N", 0.3479, 0.6828, 0.783], ["N", 0.1749, 0.0113, 0.7268], ["O", 0.9937, 0.4399, 0.7564], ["O", 0.5091, 0.8466, 0.9083], ["Hf", 0.8396, 0.0299, 0.7477], ["O", 0.8076, 0.5105, 0.9037], ["O", 0.3264, 0.1602, 0.6752], ["O", 0.6652, 0.8207, 0.6715], ["N", 0.0031, 0.675, 0.7353], ["O", 0.3309, 0.3299, 0.7242], ["Hf", 0.7064, 0.7547, 0.8127], ["Hf", 0.3625, 0.5358, 0.809], ["N", 0.2965, 0.0858, 0.8513], ["Hf", 0.6099, 0.4127, 0.8071], ["O", 0.9953, 0.5001, 0.9594], ["N", 0.8368, 0.2187, 0.8385], ["Hf", 0.2005, 0.5564, 0.8763], ["Hf", 0.2676, 0.2611, 0.8605], ["Sc", 0.8398, 0.8331, 0.9283], ["O", 0.6583, 0.6497, 0.9084], ["O", 0.8438, 0.2009, 0.6744], ["Sc", 0.5197, 0.8266, 0.8622], ["Sc", 0.3123, 0.9754, 0.7019], ["O", 0.8451, 0.6625, 0.9563], ["Hf", 0.1465, 0.1421, 0.6972], ["O", 0.6438, 0.3313, 0.9593], ["Hf", 0.9951, 0.6717, 0.6898], ["N", 0.1659, 0.8218, 0.9573], ["Hf", 0.6921, 0.0486, 0.8122], ["Hf", 0.3201, 0.3405, 0.934], ["O", 0.5322, 0.2034, 0.8101], ["Hf", 0.5239, 0.3456, 0.7077], ["Sc", 0.6692, 0.5, 0.9377], ["O", 0.9949, 0.5031, 0.6745], ["O", 0.3517, 0.6546, 0.6706], ["Sc", 0.1761, 0.2371, 0.7631], ["O", 0.1663, 0.8249, 0.6718], ["O", 0.0088, 0.0098, 0.6706], ["O", 0.4935, 0.5067, 0.9578], ["O", 0.1846, 0.5095, 0.7204], ["N", 0.824, 0.166, 0.9575], ["N", 0.7447, 0.926, 0.8381], ["Hf", 0.6847, 0.6892, 0.7016], ["O", 0.1718, 0.3802, 0.7893], ["O", 0.3626, 0.6936, 0.9592], ["Sc", 0.9594, 0.3541, 0.801], ["O", 0.8413, 0.6876, 0.6712], ["O", 0.9916, 0.9737, 0.9571], ["O", 0.3333, 0.5263, 0.9058], ["O", 0.836, 0.1658, 0.7783], ["N", 0.0168, 0.187, 0.7267], ["O", 0.6867, 0.88, 0.7794], ["Sc", 0.5043, 0.6761, 0.9307], ["Sc", 0.4981, 0.1801, 0.9322], ["N", 0.8126, 0.459, 0.7953], ["O", 0.1659, 0.336, 0.675], ["O", 0.8474, 0.8491, 0.7306], ["O", 0.5113, 0.0157, 0.956], ["O", 0.0227, 0.8292, 0.9066], ["N", 0.5119, 0.6819, 0.7219], ["O", 0.3004, 0.1975, 0.7896], ["O", 0.5023, 0.9873, 0.7795], ["O", 0.4906, 0.9909, 0.6729], ["O", 0.336, 0.8158, 0.7268], ["Hf", 0.7072, 0.045, 0.9245], ["O", 0.6256, 0.1629, 0.8978], ["Sc", 0.9906, 0.3277, 0.9385], ["Sc", 0.631, 0.5033, 0.8742], ["Hf", 0.427, 0.1224, 0.7703], ["O", 0.2357, 0.9404, 0.7859], ["O", 0.7994, 0.3123, 0.7221], ["O", 0.9921, 0.5081, 0.8471], ["Sc", 0.504, 0.8263, 0.7556], ["Hf", 0.5077, 0.1473, 0.8556], ["N", 0.2956, 0.7341, 0.852], ["Hf", 0.1457, 0.0167, 0.8161], ["O", 0.1074, 0.6689, 0.7944], ["O", 0.5186, 0.6737, 0.8375], ["O", 0.6279, 0.3016, 0.6749]]}, "structure_after_r2scan": {"lattice_angstrom": [[9.567, 5.524, 0.0], [-9.567, 5.524, 0.0], [0.0, 0.0, 44.414]], "sites_fractional": [["Ga", 0.9997, 0.4952, 0.6318], ["Ga", 0.1689, 0.8325, 0.6293], ["Ga", 0.9998, 0.998, 0.6305], ["Ga", 0.168, 0.3317, 0.6325], ["Ga", 0.3339, 0.6608, 0.6302], ["Ga", 0.3347, 0.1665, 0.6331], ["Ga", 0.5033, 0.4966, 0.635], ["Ga", 0.6696, 0.831, 0.6307], ["Ga", 0.5, 0.9981, 0.6308], ["Ga", 0.6623, 0.328, 0.6339], ["Ga", 0.8321, 0.6666, 0.6297], ["Ga", 0.8369, 0.1674, 0.6335], ["N", 0.1664, 0.6626, 0.6172], ["N", 0.3347, 0.0005, 0.6173], ["N", 0.1692, 0.1666, 0.6174], ["N", 0.3362, 0.4949, 0.6175], ["N", 0.5008, 0.8315, 0.6171], ["N", 0.5002, 0.3311, 0.6179], ["N", 0.6651, 0.6627, 0.6168], ["N", 0.8333, 0.0008, 0.6173], ["N", 0.6685, 0.1653, 0.6181], ["N", 0.8315, 0.4957, 0.6186], ["N", 0.0011, 0.8314, 0.6162], ["N", 0.0022, 0.3322, 0.6177], ["Ga", 0.1665, 0.6656, 0.5731], ["Ga", 0.334, 0.0012, 0.5732], ["Ga", 0.1678, 0.1674, 0.5736], ["Ga", 0.3341, 0.4985, 0.5737], ["Ga", 0.5003, 0.8333, 0.5732], ["Ga", 0.5, 0.3335, 0.5741], ["Ga", 0.6654, 0.6653, 0.5732], ["Ga", 0.8332, 0.0007, 0.5734], ["Ga", 0.6675, 0.1671, 0.574], ["Ga", 0.8325, 0.4986, 0.5739], ["Ga", 1.0, 0.8334, 0.5727], ["Ga", 0.0005, 0.3329, 0.5736], ["N", 0.0, 0.5, 0.5588], ["N", 0.1667, 0.8333, 0.5588], ["N", 0.0, 0.0, 0.5588], ["N", 0.1667, 0.3333, 0.5588], ["N", 0.3333, 0.6667, 0.5588], ["N", 0.3333, 0.1667, 0.5588], ["N", 0.5, 0.5, 0.5588], ["N", 0.6667, 0.8333, 0.5588], ["N", 0.5, 0.0, 0.5588], ["N", 0.6667, 0.3333, 0.5588], ["N", 0.8333, 0.6667, 0.5588], ["N", 0.8333, 0.1667, 0.5588], ["Ga", 0.0, 0.5, 0.5148], ["Ga", 0.1667, 0.8333, 0.5148], ["Ga", 0.0, 0.0, 0.5148], ["Ga", 0.1667, 0.3333, 0.5148], ["Ga", 0.3333, 0.6667, 0.5148], ["Ga", 0.3333, 0.1667, 0.5148], ["Ga", 0.5, 0.5, 0.5148], ["Ga", 0.6667, 0.8333, 0.5148], ["Ga", 0.5, 0.0, 0.5148], ["Ga", 0.6667, 0.3333, 0.5148], ["Ga", 0.8333, 0.6667, 0.5148], ["Ga", 0.8333, 0.1667, 0.5148], ["N", 0.1667, 0.6667, 0.5004], ["N", 0.3333, 1.0, 0.5004], ["N", 0.1667, 0.1667, 0.5004], ["N", 0.3333, 0.5, 0.5004], ["N", 0.5, 0.8333, 0.5004], ["N", 0.5, 0.3333, 0.5004], ["N", 0.6667, 0.6667, 0.5004], ["N", 0.8333, 1.0, 0.5004], ["N", 0.6667, 0.1667, 0.5004], ["N", 0.8333, 0.5, 0.5004], ["N", 0.0, 0.8333, 0.5004], ["N", 1.0, 0.3333, 0.5004], ["Ga", 0.1667, 0.6667, 0.4563], ["Ga", 0.3333, 1.0, 0.4563], ["Ga", 0.1667, 0.1667, 0.4563], ["Ga", 0.3333, 0.5, 0.4563], ["Ga", 0.5, 0.8333, 0.4563], ["Ga", 0.5, 0.3333, 0.4563], ["Ga", 0.6667, 0.6667, 0.4563], ["Ga", 0.8333, 1.0, 0.4563], ["Ga", 0.6667, 0.1667, 0.4563], ["Ga", 0.8333, 0.5, 0.4563], ["Ga", 0.0, 0.8333, 0.4563], ["Ga", 1.0, 0.3333, 0.4563], ["N", 0.0, 0.5, 0.4419], ["N", 0.1667, 0.8333, 0.4419], ["N", 0.0, 0.0, 0.4419], ["N", 0.1667, 0.3333, 0.4419], ["N", 0.3333, 0.6667, 0.4419], ["N", 0.3333, 0.1667, 0.4419], ["N", 0.5, 0.5, 0.4419], ["N", 0.6667, 0.8333, 0.4419], ["N", 0.5, 0.0, 0.4419], ["N", 0.6667, 0.3333, 0.4419], ["N", 0.8333, 0.6667, 0.4419], ["N", 0.8333, 0.1667, 0.4419], ["Ga", 0.0, 0.5, 0.3978], ["Ga", 0.1667, 0.8333, 0.3978], ["Ga", 0.0, 0.0, 0.3978], ["Ga", 0.1667, 0.3333, 0.3978], ["Ga", 0.3333, 0.6667, 0.3978], ["Ga", 0.3333, 0.1667, 0.3978], ["Ga", 0.5, 0.5, 0.3978], ["Ga", 0.6667, 0.8333, 0.3978], ["Ga", 0.5, 0.0, 0.3978], ["Ga", 0.6667, 0.3333, 0.3978], ["Ga", 0.8333, 0.6667, 0.3978], ["Ga", 0.8333, 0.1667, 0.3978], ["N", 0.1667, 0.6667, 0.3834], ["N", 0.3333, 1.0, 0.3834], ["N", 0.1667, 0.1667, 0.3834], ["N", 0.3333, 0.5, 0.3834], ["N", 0.5, 0.8333, 0.3834], ["N", 0.5, 0.3333, 0.3834], ["N", 0.6667, 0.6667, 0.3834], ["N", 0.8333, 1.0, 0.3834], ["N", 0.6667, 0.1667, 0.3834], ["N", 0.8333, 0.5, 0.3834], ["N", 0.0, 0.8333, 0.3834], ["N", 1.0, 0.3333, 0.3834], ["H", 0.3333, 1.0, 0.3604], ["H", 0.1667, 0.1667, 0.3604], ["H", 0.3333, 0.5, 0.3604], ["H", 0.5, 0.8333, 0.3604], ["H", 0.6667, 0.6667, 0.3604], ["H", 0.6667, 0.1667, 0.3604], ["H", 0.8333, 0.5, 0.3604], ["H", 0.0, 0.8333, 0.3604], ["H", 1.0, 0.3333, 0.3604], ["Ga", 0.9992, 0.5029, 0.0016], ["Ga", 0.1656, 0.8327, 0.9987], ["Ga", 0.9967, 0.9999, 0.9998], ["Ga", 0.1637, 0.3339, 0.0011], ["Ga", 0.3339, 0.6708, 0.0004], ["Ga", 0.3323, 0.1707, 0.9992], ["Ga", 0.4985, 0.5022, 0.001], ["Ga", 0.6691, 0.8384, 0.9983], ["Ga", 0.5024, 0.0058, 0.9995], ["Ga", 0.6647, 0.3349, 0.0005], ["Ga", 0.8373, 0.6701, 0.9993], ["Ga", 0.8297, 0.1665, 0.9992], ["N", 0.1675, 0.6684, 0.0149], ["N", 0.3336, 0.0024, 0.0136], ["N", 0.1635, 0.1669, 0.0144], ["N", 0.3321, 0.5027, 0.0143], ["N", 0.5031, 0.8386, 0.0138], ["N", 0.4984, 0.3365, 0.015], ["N", 0.6685, 0.67, 0.0131], ["N", 0.8323, 0.0011, 0.0144], ["N", 0.6652, 0.1697, 0.0147], ["N", 0.8316, 0.5022, 0.0145], ["N", 0.0005, 0.8346, 0.0144], ["N", 0.9978, 0.3345, 0.0146], ["Ga", 0.167, 0.6674, 0.0585], ["Ga", 0.3334, 0.0003, 0.0577], ["Ga", 0.1662, 0.1662, 0.0583], ["Ga", 0.333, 0.5004, 0.0585], ["Ga", 0.5012, 0.8347, 0.058], ["Ga", 0.4995, 0.3333, 0.0585], ["Ga", 0.6676, 0.6677, 0.0578], ["Ga", 0.8332, 0.0001, 0.0581], ["Ga", 0.6664, 0.1668, 0.0584], ["Ga", 0.8328, 0.5004, 0.0584], ["Ga", 0.0003, 0.8335, 0.0582], ["Ga", 0.9994, 0.3331, 0.0584], ["N", 0.0, 0.5, 0.0729], ["N", 0.1667, 0.8333, 0.0729], ["N", 0.0, 0.0, 0.0729], ["N", 0.1667, 0.3333, 0.0729], ["N", 0.3333, 0.6667, 0.0729], ["N", 0.3333, 0.1667, 0.0729], ["N", 0.5, 0.5, 0.0729], ["N", 0.6667, 0.8333, 0.0729], ["N", 0.5, 0.0, 0.0729], ["N", 0.6667, 0.3333, 0.0729], ["N", 0.8333, 0.6667, 0.0729], ["N", 0.8333, 0.1667, 0.0729], ["Ga", 0.0, 0.5, 0.117], ["Ga", 0.1667, 0.8333, 0.117], ["Ga", 0.0, 0.0, 0.117], ["Ga", 0.1667, 0.3333, 0.117], ["Ga", 0.3333, 0.6667, 0.117], ["Ga", 0.3333, 0.1667, 0.117], ["Ga", 0.5, 0.5, 0.117], ["Ga", 0.6667, 0.8333, 0.117], ["Ga", 0.5, 0.0, 0.117], ["Ga", 0.6667, 0.3333, 0.117], ["Ga", 0.8333, 0.6667, 0.117], ["Ga", 0.8333, 0.1667, 0.117], ["N", 0.1667, 0.6667, 0.1314], ["N", 0.3333, 1.0, 0.1314], ["N", 0.1667, 0.1667, 0.1314], ["N", 0.3333, 0.5, 0.1314], ["N", 0.5, 0.8333, 0.1314], ["N", 0.5, 0.3333, 0.1314], ["N", 0.6667, 0.6667, 0.1314], ["N", 0.8333, 1.0, 0.1314], ["N", 0.6667, 0.1667, 0.1314], ["N", 0.8333, 0.5, 0.1314], ["N", 0.0, 0.8333, 0.1314], ["N", 1.0, 0.3333, 0.1314], ["Ga", 0.1667, 0.6667, 0.1754], ["Ga", 0.3333, 1.0, 0.1754], ["Ga", 0.1667, 0.1667, 0.1754], ["Ga", 0.3333, 0.5, 0.1754], ["Ga", 0.5, 0.8333, 0.1754], ["Ga", 0.5, 0.3333, 0.1754], ["Ga", 0.6667, 0.6667, 0.1754], ["Ga", 0.8333, 1.0, 0.1754], ["Ga", 0.6667, 0.1667, 0.1754], ["Ga", 0.8333, 0.5, 0.1754], ["Ga", 0.0, 0.8333, 0.1754], ["Ga", 1.0, 0.3333, 0.1754], ["N", 0.0, 0.5, 0.1898], ["N", 0.1667, 0.8333, 0.1898], ["N", 0.0, 0.0, 0.1898], ["N", 0.1667, 0.3333, 0.1898], ["N", 0.3333, 0.6667, 0.1898], ["N", 0.3333, 0.1667, 0.1898], ["N", 0.5, 0.5, 0.1898], ["N", 0.6667, 0.8333, 0.1898], ["N", 0.5, 0.0, 0.1898], ["N", 0.6667, 0.3333, 0.1898], ["N", 0.8333, 0.6667, 0.1898], ["N", 0.8333, 0.1667, 0.1898], ["Ga", 0.0, 0.5, 0.2339], ["Ga", 0.1667, 0.8333, 0.2339], ["Ga", 0.0, 0.0, 0.2339], ["Ga", 0.1667, 0.3333, 0.2339], ["Ga", 0.3333, 0.6667, 0.2339], ["Ga", 0.3333, 0.1667, 0.2339], ["Ga", 0.5, 0.5, 0.2339], ["Ga", 0.6667, 0.8333, 0.2339], ["Ga", 0.5, 0.0, 0.2339], ["Ga", 0.6667, 0.3333, 0.2339], ["Ga", 0.8333, 0.6667, 0.2339], ["Ga", 0.8333, 0.1667, 0.2339], ["N", 0.1667, 0.6667, 0.2483], ["N", 0.3333, 1.0, 0.2483], ["N", 0.1667, 0.1667, 0.2483], ["N", 0.3333, 0.5, 0.2483], ["N", 0.5, 0.8333, 0.2483], ["N", 0.5, 0.3333, 0.2483], ["N", 0.6667, 0.6667, 0.2483], ["N", 0.8333, 1.0, 0.2483], ["N", 0.6667, 0.1667, 0.2483], ["N", 0.8333, 0.5, 0.2483], ["N", 0.0, 0.8333, 0.2483], ["N", 1.0, 0.3333, 0.2483], ["H", 0.3333, 1.0, 0.2713], ["H", 0.1667, 0.1667, 0.2713], ["H", 0.3333, 0.5, 0.2713], ["H", 0.5, 0.8333, 0.2713], ["H", 0.6667, 0.6667, 0.2713], ["H", 0.6667, 0.1667, 0.2713], ["H", 0.8333, 0.5, 0.2713], ["H", 0.0, 0.8333, 0.2713], ["H", 1.0, 0.3333, 0.2713], ["O", 0.161, 0.3406, 0.9588], ["Hf", 0.3392, 0.8465, 0.9343], ["O", 0.5568, 0.5654, 0.7948], ["O", 0.7041, 0.5191, 0.7209], ["N", 0.5157, 0.4908, 0.6779], ["O", 0.8007, 0.9599, 0.9018], ["Sc", 0.3103, 0.8096, 0.8125], ["O", 0.6741, 0.8384, 0.9558], ["O", 0.8735, 0.2136, 0.8991], ["O", 0.1161, 0.8197, 0.8376], ["O", 0.4804, 0.1335, 0.7242], ["O", 0.3315, 0.0093, 0.91], ["Sc", 0.1817, 0.8914, 0.8782], ["Hf", 0.0005, 0.638, 0.9278], ["Sc", 0.1591, 0.0037, 0.9376], ["N", 0.3258, 0.1844, 0.9569], ["O", 0.1901, 0.1966, 0.9036], ["O", 0.0162, 0.4708, 0.9047], ["Hf", 0.8274, 0.3503, 0.8753], ["Hf", 0.0254, 0.8607, 0.7525], ["O", 0.1938, 0.7273, 0.9005], ["Hf", 0.8172, 0.4602, 0.7501], ["N", 0.4937, 0.9649, 0.8416], ["Sc", 0.8847, 0.0861, 0.8633], ["O", 0.024, 0.0368, 0.7759], ["O", 0.4939, 0.359, 0.908], ["Hf", 0.352, 0.5033, 0.7004], ["Hf", 0.1782, 0.6291, 0.7541], ["Hf", 0.9919, 0.3381, 0.7083], ["O", 0.6668, 0.9844, 0.7242], ["Sc", 0.5013, 0.8191, 0.6926], ["O", 0.0604, 0.1025, 0.8419], ["Hf", 0.9483, 0.631, 0.8215], ["O", 0.4371, 0.3867, 0.8415], ["O", 0.5747, 0.3341, 0.7618], ["O", 0.1975, 0.3967, 0.852], ["O", 0.6548, 0.3554, 0.8555], ["O", 0.9258, 0.7976, 0.7993], ["O", 0.7554, 0.6093, 0.8375], ["Sc", 0.6625, 0.1453, 0.6981], ["N", 0.351, 0.6772, 0.7836], ["N", 0.1699, 0.9984, 0.7246], ["O", 0.992, 0.432, 0.7566], ["O", 0.5069, 0.8467, 0.9084], ["Hf", 0.8433, 0.0239, 0.7495], ["O", 0.8108, 0.5155, 0.9044], ["O", 0.3281, 0.1589, 0.6754], ["O", 0.6657, 0.8147, 0.672], ["N", 0.0013, 0.667, 0.7357], ["O", 0.3293, 0.3237, 0.7246], ["Hf", 0.7127, 0.7518, 0.8142], ["Hf", 0.3564, 0.5398, 0.8168], ["N", 0.289, 0.0814, 0.8513], ["Hf", 0.6075, 0.4083, 0.8071], ["O", 0.9938, 0.5039, 0.9599], ["N", 0.8179, 0.2155, 0.8391], ["Hf", 0.1937, 0.5443, 0.8771], ["Hf", 0.2479, 0.2418, 0.8608], ["Sc", 0.8352, 0.8369, 0.9286], ["O", 0.6544, 0.6553, 0.909], ["O", 0.8435, 0.1977, 0.6747], ["Sc", 0.5287, 0.8179, 0.8629], ["Sc", 0.3155, 0.9694, 0.7017], ["O", 0.8431, 0.6646, 0.9561], ["Hf", 0.1453, 0.1381, 0.6974], ["O", 0.6431, 0.3374, 0.9592], ["Hf", 0.9992, 0.6702, 0.6901], ["N", 0.164, 0.8231, 0.9562], ["Hf", 0.6783, 0.045, 0.8123], ["Hf", 0.3181, 0.3438, 0.9336], ["O", 0.5283, 0.1955, 0.8108], ["Hf", 0.5218, 0.3391, 0.7071], ["Sc", 0.6692, 0.504, 0.9355], ["O", 0.9983, 0.5019, 0.6748], ["O", 0.3514, 0.6499, 0.6711], ["Sc", 0.1796, 0.2445, 0.7642], ["O", 0.1689, 0.8218, 0.6715], ["O", 0.007, 0.0072, 0.6707], ["O", 0.4907, 0.5094, 0.9582], ["O", 0.1859, 0.5004, 0.7217], ["N", 0.8204, 0.1657, 0.9577], ["N", 0.7307, 0.9243, 0.8385], ["Hf", 0.688, 0.6865, 0.7029], ["O", 0.1741, 0.3812, 0.7929], ["O", 0.358, 0.7006, 0.959], ["Sc", 0.9576, 0.3497, 0.8015], ["O", 0.8429, 0.6819, 0.6718], ["O", 0.9871, 0.9758, 0.9582], ["O", 0.327, 0.521, 0.9073], ["O", 0.8365, 0.1603, 0.78], ["N", 0.0181, 0.1841, 0.7273], ["O", 0.6887, 0.8754, 0.7805], ["Sc", 0.5018, 0.6787, 0.9322], ["Sc", 0.4967, 0.187, 0.9323], ["N", 0.8115, 0.4588, 0.7957], ["O", 0.1664, 0.332, 0.675], ["O", 0.8462, 0.8388, 0.7325], ["O", 0.5073, 0.018, 0.9557], ["O", 0.0174, 0.8408, 0.9065], ["N", 0.5125, 0.6756, 0.7221], ["O", 0.2911, 0.1817, 0.7894], ["O", 0.4998, 0.9816, 0.7801], ["O", 0.4923, 0.9858, 0.6731], ["O", 0.3374, 0.8107, 0.7269], ["Hf", 0.703, 0.0507, 0.924], ["O", 0.6207, 0.1662, 0.8983], ["Sc", 0.9868, 0.3297, 0.9388], ["Sc", 0.6034, 0.5176, 0.8709], ["Hf", 0.4249, 0.1147, 0.7707], ["O", 0.2256, 0.927, 0.7825], ["O", 0.7972, 0.3059, 0.7227], ["O", 0.9886, 0.5045, 0.8489], ["Sc", 0.5066, 0.8189, 0.7567], ["Hf", 0.4976, 0.1385, 0.8557], ["N", 0.3209, 0.6762, 0.8451], ["Hf", 0.1345, 0.9998, 0.8136], ["O", 0.1033, 0.6477, 0.7949], ["O", 0.5492, 0.6551, 0.8469], ["O", 0.6277, 0.2948, 0.675]]}, "definitions": "The barrier for holes is the channel's valence edge less the insulator's, and that for electrons is the insulator's conduction edge less the channel's. By our own rule, the glass's valence edge passes over one filled level for every 20 anions, which in oxides usually puts it 0.2 to 0.7 eV under the highest, and with nitrogen can put it further. Its conduction edge passes over up to as many empty levels that are spread over fewer than ten atoms.", "run_times": ["r²SCAN and HSE06 on the channel's crystal (4 atoms): 11 s on 16 vCPUs (Intel Xeon).", "melt, quench and vibrations of the glass with PET-MAD, 6 runs (105 atoms): 1,985 to 2,296 s each on 4 vCPUs (AMD EPYC).", "r²SCAN relaxation of the glass in the DFT code, 6 runs (105 atoms): 165 to 854 s each on 16 vCPUs (AMD EPYC, Intel Xeon).", "levels of the glass in the DFT code, once with HSE06 and twice with dielectric-dependent PBE0, 6 runs (105 atoms): 443 to 799 s each on 16 vCPUs (AMD EPYC, Intel Xeon).", "melt and quench of the insulator on the channel with PET-MAD, 10 runs (287 atoms): 928 to 1,371 s each on 16 vCPUs (AMD EPYC, Intel Xeon).", "r²SCAN relaxation of the stack in the DFT code, 10 runs (377 atoms): 457 to 1,034 s each on 16 vCPUs (AMD EPYC, Intel Xeon)."]}